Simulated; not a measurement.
{"material": "MgRh on CdS(10-10)", "family": "metallic compounds on III–V and II–VI semiconductors", "design": {"semiconductor": "CdS", "face": "(10-10)", "contact": "MgRh"}, "name": "MgRh on CdS(10-10)", "semiconductor": "CdS", "semiconductor_face": "(10-10)", "contact": "MgRh", "contact_structure": "relaxed from COD 1539836", "contact_space_group": "Pm-3m", "spin": "none, so any magnetic order is left out", "terminating_element": null, "segregated_element": null, "method": "Periodic cells of alternating semiconductor and contact, each with two interfaces and its own orientation of the contact, which takes the strain. The learned potential PET-MAD chose each cell's endings and arrangement. Our DFT code then relaxed all but the semiconductor's middle in r²SCAN (PAW, 480 eV). A barrier joins r²SCAN's Fermi level to the bulk's HSE06 band edges through the electrostatic potential in that middle, with spin–orbit coupling in the valence edge. It and the interface energy are means of the cell's two interfaces. The interface energy is against the bulk semiconductor and the strained contact, whose strain energy is the learned potential's, at the chemical potentials given, which are in the middle of any range that is left free, and against the pure element for any added atoms. That with no reservoir has each cell at the potentials that favour it least, of those that the two crystals allow. A relaxation has settled once its forces are under 0.12 eV/Å and the next step promises under 0.03 eV, or once they are under 0.35 eV/Å and two steps have gained under 0.03 eV.", "check_against_measurements": {"summary": "This method failed its comparison with measurements on such contacts. Against 47 published barriers of cleanly laid contacts on III–V crystals, nearly all pure metals and two on an antimony-covered face, it was 0.30 eV off (root mean square), and 0.19 eV too low on average. The difference between two contacts on one crystal was 0.22 eV off, which is worse than the 0.17 eV of predicting none, though the difference between two semiconductors under one metal did beat that. These compounds, the ordered alloys and interface energies are unchecked. So these values are this method's, and aren't known to be a real contact's.", "properties": {}}, "notes": ["every interface is clean and at 0 K; the search lets the outer 3 to 4 Å of each crystal mix, which for a reactive metal can take up most or all of the contact, as that may be only 11 Å thick", "the search is short and can miss the lowest arrangement, and the barriers have no image lowering or band bending", "the k-mesh is shifted to leave out the zone's centre, so states at a band's very edge aren't sampled; a negative barrier means that the Fermi level lies in the band, and its size is rough", "VASP supplied the band edges' small steps from the k-mesh to the true extrema, and the spin–orbit shift", "the comparison with measurements above has no II–VI crystal; in a separate one, electron barriers on ZnS, ZnTe and CdTe were nearly 0.4 eV too low"], "caution": "Some of these results are doubtful; see the notes after them.", "electron_barrier_eV": 0.09, "hole_barrier_eV": 2.07, "hse06_band_gap_eV": 2.16, "interface_energy_J_per_m2": 0.05, "interface_energy_with_no_reservoir_J_per_m2": 0.81, "values_are": "means over the cells", "cells_without_a_result": 0, "barrier_standard_error_eV": 0.17, "barrier_standard_error_is": "from the difference between a cell's two interfaces", "chemical_potentials_against_the_elements_eV": {"Cd": -0.81, "S": -0.81, "Mg": -0.47, "Rh": -0.47}, "cells": [{"contact_face": "(210)", "contact_strains_percent": [1.2, -1.9], "area_angstrom2": 84.8, "formula": "Cd34Mg37Rh30S40", "electron_barrier_eV": 0.04, "hole_barrier_eV": 2.13, "interface_energy_J_per_m2": -0.01, "rough_electron_barriers_at_the_semiconductors_upper_and_lower_faces_from_the_field_in_its_middle_eV": [0.56, -0.49], "depth_of_the_deepest_atom_whose_bonding_differs_from_the_bulks_angstrom": 4.7, "k_mesh": [4, 2, 1], "largest_force_eV_per_angstrom": 0.113, "relaxation_settled": true, "thickest_mixed_layer_angstrom": 3.0, "contact_atoms": 67, "contact_atoms_over_3.6_angstrom_from_the_semiconductors": 34, "structure_from_the_learned_potential": {"lattice_angstrom": [[0.0, 6.778, 0.0], [-12.511, 0.0, 0.0], [-2.304, -0.879, 33.836]], "species": ["Mg", "Mg", "Mg", "Mg", "Rh", "Rh", "Rh", "Rh", "Mg", "Mg", "Mg", "Mg", "Rh", "Rh", "Rh", "S", "Mg", "Mg", "Mg", "S", "Cd", "S", "S", "Mg", "S", "S", "S", "Cd", "Cd", "Cd", "Cd", "S", "Cd", "S", "Cd", "S", "Cd", "S", "Cd", "S", "Cd", "S", "Cd", "S", "Cd", "S", "Cd", "S", "Cd", "S", "Cd", "S", "Cd", "S", "Cd", "S", "Cd", "S", "Cd", "S", "Cd", "S", "Cd", "S", "Cd", "S", "Cd", "S", "Cd", "S", "Cd", "S", "Cd", "S", "Cd", "S", "Cd", "S", "Cd", "Cd", "Cd", "S", "S", "S", "Mg", "S", "S", "S", "Cd", "Cd", "S", "S", "Mg", "Mg", "S", "Mg", "Mg", "Cd", "Rh", "Rh", "Rh", "Mg", "Mg", "Mg", "Mg", "Rh", "Rh", "Rh", "Rh", "Mg", "Mg", "Mg", "Mg", "Rh", "Rh", "Rh", "Rh", "Mg", "Mg", "Mg", "Mg", "Rh", "Rh", "Rh", "Rh", "Mg", "Mg", "Mg", "Mg", "Rh", "Rh", "Rh", "Rh", "Mg", "Mg", "Mg", "Mg", "Rh", "Rh", "Rh", "Rh"], "cartesian_positions_angstrom": [[-0.072, 2.29, -13.59], [-3.299, 2.39, -13.492], [-9.558, 2.332, -13.488], [-6.421, 2.397, -13.411], [-1.614, 4.32, -12.772], [-11.127, 4.362, -12.738], [-8.07, 4.301, -12.594], [-4.778, 4.411, -12.412], [-3.14, 6.458, -12.203], [-6.522, 6.383, -12.137], [-9.545, 6.373, -12.096], [-0.064, 6.449, -12.063], [-1.652, 1.847, -11.499], [-4.894, 1.639, -11.374], [-7.974, 1.638, -11.245], [-0.112, 3.612, -11.16], [-9.793, 3.549, -10.568], [-6.493, 3.677, -10.434], [-3.085, 3.616, -10.426], [-10.17, 1.016, -10.136], [-4.652, 5.97, -10.0], [-1.581, 0.022, -10.055], [-6.389, 1.179, -9.658], [-12.445, 1.767, -9.364], [-10.421, 4.092, -8.061], [-2.13, 3.936, -7.941], [-6.266, 4.241, -7.894], [-10.232, 6.591, -7.884], [-2.073, 6.456, -7.568], [-6.326, 6.703, -7.392], [-8.363, 3.454, -6.644], [-8.427, 0.897, -6.528], [-4.216, 3.363, -6.597], [-4.103, 0.794, -6.596], [-12.488, 3.462, -6.586], [-12.41, 0.838, -6.79], [-4.17, 0.003, -4.214], [-4.17, 4.226, -4.214], [-12.511, 0.003, -4.214], [-12.511, 4.226, -4.214], [-8.341, 0.003, -4.214], [-8.341, 4.226, -4.214], [-6.256, 3.392, -3.01], [-6.256, 0.837, -3.01], [-2.085, 3.392, -3.01], [-2.085, 0.837, -3.01], [-10.426, 3.392, -3.01], [-10.426, 0.837, -3.01], [-2.085, 0.003, -0.602], [-2.085, 4.226, -0.602], [-10.426, 0.003, -0.602], [-10.426, 4.226, -0.602], [-6.256, 0.003, -0.602], [-6.256, 4.226, -0.602], [-4.17, 3.392, 0.602], [-4.17, 0.837, 0.602], [-12.511, 3.392, 0.602], [-12.511, 0.837, 0.602], [-8.341, 3.392, 0.602], [-8.341, 0.837, 0.602], [-12.511, 0.003, 3.01], [-12.511, 4.226, 3.01], [-8.341, 0.003, 3.01], [-8.341, 4.226, 3.01], [-4.17, 0.003, 3.01], [-4.17, 4.226, 3.01], [-2.085, 3.392, 4.214], [-2.085, 0.837, 4.214], [-10.426, 3.392, 4.214], [-10.426, 0.837, 4.214], [-6.256, 3.392, 4.214], [-6.256, 0.837, 4.214], [-10.44, 0.025, 6.62], [-10.398, 4.228, 6.656], [-6.322, 0.001, 6.541], [-6.196, 4.215, 6.589], [-2.076, -0.024, 6.685], [-2.091, 4.194, 6.595], [-4.136, 3.256, 7.786], [-8.295, 3.359, 7.772], [0.003, 3.383, 7.823], [-12.469, 0.856, 7.902], [-4.251, 0.72, 7.873], [-8.365, 0.828, 7.91], [-5.503, 6.201, 9.589], [-7.488, 4.509, 9.935], [-0.481, 4.53, 10.037], [-4.054, 4.312, 10.132], [-11.839, 0.031, 10.28], [-8.856, 6.764, 10.297], [-6.316, 1.061, 11.225], [-1.284, 1.425, 11.554], [-2.209, 3.752, 11.627], [-5.826, 3.549, 11.641], [-10.18, 2.199, 11.854], [-11.728, 4.266, 12.038], [-8.719, 4.292, 12.062], [-4.018, 5.871, 12.596], [-10.241, 6.455, 12.6], [-6.883, 6.065, 12.764], [-1.11, 6.121, 12.748], [-12.005, 1.467, 13.438], [-8.458, 1.453, 13.463], [-5.564, 1.474, 13.62], [-2.538, 1.498, 13.628], [-4.065, 3.563, 14.118], [-10.239, 3.504, 14.073], [-7.076, 3.599, 14.148], [-0.942, 3.58, 14.121], [-11.81, 5.566, 14.756], [-8.704, 5.575, 14.789], [-2.453, 5.537, 14.956], [-5.602, 5.552, 15.005], [-10.253, 0.827, 15.461], [-0.891, 0.788, 15.555], [-4.037, 0.809, 15.614], [-7.14, 0.8, 15.612], [-11.809, 2.83, 16.162], [-2.467, 2.852, 16.227], [-5.597, 2.861, 16.262], [-8.7, 2.84, 16.202], [-10.249, 4.85, 16.857], [-0.834, 4.841, 16.893], [-4.03, 4.874, 16.985], [-7.198, 4.862, 16.993], [-11.786, 0.109, 17.558], [-2.426, 0.116, 17.605], [-5.606, 0.118, 17.678], [-8.743, 0.114, 17.624], [-10.258, 2.147, 18.285], [-0.837, 2.141, 18.235], [-4.034, 2.175, 18.301], [-7.185, 2.157, 18.312], [-11.765, 4.158, 18.976], [-2.417, 4.16, 18.954], [-5.643, 4.188, 19.047], [-8.733, 4.172, 19.092], [-10.307, 6.24, 19.691], [-0.846, 6.145, 19.608], [-3.963, 6.195, 19.652], [-7.174, 6.24, 19.725]]}, "structure_relaxed_in_r2scan": {"lattice_angstrom": [[0.0, 6.778, 0.0], [-12.511, 0.0, 0.0], [-2.32, -0.877, 33.883]], "species": ["Mg", "Mg", "Mg", "Mg", "Rh", "Rh", "Rh", "Rh", "Mg", "Mg", "Mg", "Mg", "Rh", "Rh", "Rh", "S", "Mg", "Mg", "Mg", "S", "Cd", "S", "S", "Mg", "S", "S", "S", "Cd", "Cd", "Cd", "Cd", "S", "Cd", "S", "Cd", "S", "Cd", "S", "Cd", "S", "Cd", "S", "Cd", "S", "Cd", "S", "Cd", "S", "Cd", "S", "Cd", "S", "Cd", "S", "Cd", "S", "Cd", "S", "Cd", "S", "Cd", "S", "Cd", "S", "Cd", "S", "Cd", "S", "Cd", "S", "Cd", "S", "Cd", "S", "Cd", "S", "Cd", "S", "Cd", "Cd", "Cd", "S", "S", "S", "Mg", "S", "S", "S", "Cd", "Cd", "S", "S", "Mg", "Mg", "S", "Mg", "Mg", "Cd", "Rh", "Rh", "Rh", "Mg", "Mg", "Mg", "Mg", "Rh", "Rh", "Rh", "Rh", "Mg", "Mg", "Mg", "Mg", "Rh", "Rh", "Rh", "Rh", "Mg", "Mg", "Mg", "Mg", "Rh", "Rh", "Rh", "Rh", "Mg", "Mg", "Mg", "Mg", "Rh", "Rh", "Rh", "Rh", "Mg", "Mg", "Mg", "Mg", "Rh", "Rh", "Rh", "Rh"], "cartesian_positions_angstrom": [[-0.058, 2.292, -13.613], [-3.278, 2.4, -13.509], [-9.541, 2.342, -13.513], [-6.408, 2.406, -13.426], [-1.59, 4.32, -12.778], [-11.097, 4.377, -12.747], [-8.072, 4.312, -12.595], [-4.776, 4.416, -12.454], [-3.106, 6.457, -12.226], [-6.516, 6.387, -12.17], [-9.522, 6.396, -12.071], [-0.055, 6.451, -12.097], [-1.658, 1.854, -11.487], [-4.835, 1.6, -11.397], [-7.949, 1.642, -11.283], [-0.08, 3.589, -11.22], [-9.77, 3.546, -10.574], [-6.481, 3.69, -10.477], [-3.126, 3.597, -10.453], [-10.172, 1.037, -10.09], [-4.629, 5.983, -10.024], [-1.508, 0.006, -10.054], [-6.354, 1.274, -9.672], [-12.437, 1.789, -9.402], [-10.442, 4.093, -8.048], [-2.138, 3.938, -7.95], [-6.288, 4.273, -7.886], [-10.266, 6.597, -7.883], [-2.098, 6.473, -7.606], [-6.344, 6.752, -7.466], [-8.379, 3.448, -6.668], [-8.442, 0.9, -6.511], [-4.236, 3.37, -6.631], [-4.117, 0.803, -6.582], [-12.502, 3.442, -6.601], [-12.438, 0.826, -6.744], [-4.17, 0.003, -4.214], [-4.17, 4.226, -4.214], [-12.511, 0.003, -4.214], [-12.511, 4.226, -4.214], [-8.341, 0.003, -4.214], [-8.341, 4.226, -4.214], [-6.256, 3.392, -3.01], [-6.256, 0.837, -3.01], [-2.085, 3.392, -3.01], [-2.085, 0.837, -3.01], [-10.426, 3.392, -3.01], [-10.426, 0.837, -3.01], [-2.085, 0.003, -0.602], [-2.085, 4.226, -0.602], [-10.426, 0.003, -0.602], [-10.426, 4.226, -0.602], [-6.256, 0.003, -0.602], [-6.256, 4.226, -0.602], [-4.17, 3.392, 0.602], [-4.17, 0.837, 0.602], [-12.511, 3.392, 0.602], [-12.511, 0.837, 0.602], [-8.341, 3.392, 0.602], [-8.341, 0.837, 0.602], [-12.511, 0.003, 3.01], [-12.511, 4.226, 3.01], [-8.341, 0.003, 3.01], [-8.341, 4.226, 3.01], [-4.17, 0.003, 3.01], [-4.17, 4.226, 3.01], [-2.085, 3.392, 4.214], [-2.085, 0.837, 4.214], [-10.426, 3.392, 4.214], [-10.426, 0.837, 4.214], [-6.256, 3.392, 4.214], [-6.256, 0.837, 4.214], [-10.447, 0.014, 6.63], [-10.39, 4.226, 6.642], [-6.325, 0.003, 6.562], [-6.2, 4.222, 6.568], [-2.093, -0.04, 6.712], [-2.085, 4.188, 6.579], [-4.141, 3.271, 7.788], [-8.281, 3.383, 7.807], [0.011, 3.364, 7.833], [-12.483, 0.835, 7.874], [-4.264, 0.73, 7.873], [-8.372, 0.85, 7.871], [-5.461, 6.243, 9.661], [-7.449, 4.557, 9.935], [-0.47, 4.476, 10.022], [-4.016, 4.338, 10.085], [-11.854, 0.002, 10.287], [-8.9, 6.773, 10.269], [-6.383, 1.113, 11.214], [-1.386, 1.326, 11.476], [-2.206, 3.71, 11.622], [-5.758, 3.55, 11.619], [-10.192, 2.248, 11.935], [-11.74, 4.304, 12.057], [-8.72, 4.332, 12.057], [-3.99, 5.866, 12.648], [-10.249, 6.519, 12.593], [-6.848, 6.07, 12.764], [-1.139, 6.125, 12.78], [-12.073, 1.48, 13.398], [-8.41, 1.457, 13.435], [-5.538, 1.468, 13.611], [-2.528, 1.515, 13.626], [-4.059, 3.558, 14.097], [-10.231, 3.467, 14.074], [-7.037, 3.614, 14.118], [-0.944, 3.606, 14.154], [-11.786, 5.572, 14.748], [-8.711, 5.571, 14.769], [-2.454, 5.541, 14.986], [-5.585, 5.552, 15.023], [-10.244, 0.842, 15.41], [-0.884, 0.792, 15.556], [-4.03, 0.815, 15.629], [-7.128, 0.789, 15.609], [-11.794, 2.834, 16.167], [-2.466, 2.859, 16.24], [-5.595, 2.867, 16.274], [-8.686, 2.841, 16.193], [-10.234, 4.85, 16.869], [-0.817, 4.843, 16.895], [-4.027, 4.884, 17.029], [-7.204, 4.873, 17.006], [-11.772, 0.112, 17.555], [-2.408, 0.118, 17.626], [-5.608, 0.128, 17.695], [-8.748, 0.118, 17.626], [-10.252, 2.142, 18.289], [-0.827, 2.139, 18.238], [-4.022, 2.173, 18.303], [-7.193, 2.16, 18.323], [-11.759, 4.152, 18.997], [-2.401, 4.16, 18.984], [-5.645, 4.184, 19.078], [-8.737, 4.178, 19.116], [-10.327, 6.253, 19.71], [-0.824, 6.151, 19.654], [-3.956, 6.201, 19.666], [-7.171, 6.263, 19.748]]}}, {"contact_face": "(100)", "contact_strains_percent": [3.7, -4.9], "area_angstrom2": 113.1, "formula": "Cd47Mg60Rh48S55", "electron_barrier_eV": 0.18, "hole_barrier_eV": 1.98, "interface_energy_J_per_m2": -0.04, "rough_electron_barriers_at_the_semiconductors_upper_and_lower_faces_from_the_field_in_its_middle_eV": [0.08, 0.28], "k_mesh": [4, 2, 1], "largest_force_eV_per_angstrom": 0.063, "relaxation_settled": true, "thickest_mixed_layer_angstrom": 1.4, "contact_atoms": 108, "contact_atoms_over_3.6_angstrom_from_the_semiconductors": 74, "structure_from_the_learned_potential": {"lattice_angstrom": [[0.0, 6.778, 0.0], [-16.681, 0.0, 0.0], [-4.328, 1.823, 37.373]], "species": ["Mg", "Mg", "Mg", "Mg", "Mg", "Mg", "Mg", "Mg", "Mg", "Mg", "Mg", "Mg", "Rh", "Rh", "Rh", "Rh", "Rh", "Rh", "Rh", "Rh", "Rh", "Rh", "Rh", "Rh", "Mg", "Mg", "Mg", "Mg", "Mg", "Mg", "Mg", "Mg", "Mg", "Mg", "Mg", "Mg", "S", "S", "S", "S", "S", "S", "S", "S", "Cd", "Cd", "Cd", "Cd", "Cd", "Cd", "Cd", "Cd", "S", "S", "S", "S", "Cd", "S", "Cd", "S", "Cd", "S", "Cd", "S", "Cd", "S", "Cd", "S", "Cd", "S", "Cd", "S", "Cd", "S", "Cd", "S", "Cd", "S", "Cd", "S", "Cd", "S", "Cd", "S", "Cd", "S", "Cd", "S", "Cd", "S", "Cd", "S", "Cd", "S", "Cd", "S", "Cd", "S", "Cd", "S", "Cd", "S", "Cd", "S", "Cd", "S", "Cd", "S", "Cd", "S", "Cd", "S", "Cd", "S", "Cd", "S", "Cd", "S", "Cd", "S", "S", "S", "S", "Cd", "Cd", "Cd", "S", "Cd", "Cd", "Cd", "Mg", "S", "Cd", "S", "S", "S", "S", "S", "S", "Mg", "Mg", "Mg", "Mg", "Mg", "Mg", "Mg", "Mg", "Mg", "Mg", "Mg", "Rh", "Rh", "Rh", "Rh", "Rh", "Rh", "Rh", "Rh", "Rh", "Rh", "Rh", "Rh", "Mg", "Mg", "Mg", "Mg", "Mg", "Mg", "Mg", "Mg", "Mg", "Mg", "Mg", "Mg", "Rh", "Rh", "Rh", "Rh", "Rh", "Rh", "Rh", "Rh", "Rh", "Rh", "Rh", "Rh", "Mg", "Mg", "Mg", "Mg", "Mg", "Mg", "Mg", "Mg", "Mg", "Mg", "Mg", "Mg", "Rh", "Rh", "Rh", "Rh", "Rh", "Rh", "Rh", "Rh", "Rh", "Rh", "Rh", "Rh"], "cartesian_positions_angstrom": [[-0.239, 0.293, -15.792], [-14.139, 1.442, -15.744], [-11.36, 2.595, -15.706], [-8.557, 3.741, -15.685], [-9.978, 6.542, -15.677], [-7.171, 0.948, -15.66], [-12.752, 5.396, -15.678], [-15.533, 4.223, -15.678], [-5.789, 4.873, -15.643], [-4.372, 2.049, -15.611], [-3.02, 5.936, -15.631], [-1.631, 3.16, -15.611], [-14.888, 6.277, -14.186], [-12.076, 0.638, -14.178], [-9.262, 1.762, -14.171], [-5.07, 0.089, -14.122], [-7.873, 5.764, -14.136], [-16.248, 2.099, -14.145], [-13.438, 3.382, -14.129], [-0.928, 5.244, -14.092], [-10.639, 4.542, -14.102], [-2.262, 1.096, -14.079], [-6.451, 2.941, -14.05], [-3.764, 3.97, -13.922], [-15.556, 4.228, -12.748], [-1.562, 3.094, -12.638], [-8.5, 3.735, -12.617], [-12.742, 5.54, -12.591], [-14.167, 1.33, -12.542], [-7.23, 0.984, -12.57], [-9.918, -0.063, -12.52], [-5.944, 5.133, -12.443], [-2.979, 5.99, -12.439], [-11.366, 2.414, -12.404], [-4.377, 1.764, -12.304], [-0.168, 0.224, -12.081], [-10.556, 4.618, -11.621], [-13.526, 3.497, -11.575], [-4.059, 4.005, -11.332], [-0.449, 4.418, -10.873], [-5.936, 0.528, -10.502], [-2.193, 0.773, -10.511], [-15.028, 0.529, -10.314], [-10.563, 1.008, -10.324], [-6.736, 3.059, -10.211], [-15.29, 2.95, -9.734], [-9.467, 3.167, -9.734], [-2.327, 3.115, -9.605], [-10.433, 0.036, -7.972], [-2.106, -0.031, -8.015], [-6.243, -0.073, -7.98], [-14.621, -0.104, -7.872], [-6.212, 4.132, -7.906], [-14.579, 4.125, -7.68], [-10.348, 4.273, -7.68], [-2.134, 4.238, -7.482], [-8.232, 3.34, -6.56], [-8.305, 0.785, -6.706], [-4.297, 3.262, -6.522], [-4.179, 0.741, -6.69], [-16.66, 3.269, -6.509], [-16.73, 0.747, -6.681], [-12.428, 3.291, -6.591], [-12.534, 0.755, -6.674], [-4.17, 0.003, -4.214], [-4.17, 4.226, -4.214], [-16.681, 0.003, -4.214], [-16.681, 4.226, -4.214], [-12.511, 0.003, -4.214], [-12.511, 4.226, -4.214], [-8.341, 0.003, -4.214], [-8.341, 4.226, -4.214], [-6.256, 3.392, -3.01], [-6.256, 0.837, -3.01], [-2.085, 3.392, -3.01], [-2.085, 0.837, -3.01], [-14.596, 3.392, -3.01], [-14.596, 0.837, -3.01], [-10.426, 3.392, -3.01], [-10.426, 0.837, -3.01], [-2.085, 0.003, -0.602], [-2.085, 4.226, -0.602], [-14.596, 0.003, -0.602], [-14.596, 4.226, -0.602], [-10.426, 0.003, -0.602], [-10.426, 4.226, -0.602], [-6.256, 0.003, -0.602], [-6.256, 4.226, -0.602], [-4.17, 3.392, 0.602], [-4.17, 0.837, 0.602], [-16.681, 3.392, 0.602], [-16.681, 0.837, 0.602], [-12.511, 3.392, 0.602], [-12.511, 0.837, 0.602], [-8.341, 3.392, 0.602], [-8.341, 0.837, 0.602], [-16.681, 0.003, 3.01], [-16.681, 4.226, 3.01], [-12.511, 0.003, 3.01], [-12.511, 4.226, 3.01], [-8.341, 0.003, 3.01], [-8.341, 4.226, 3.01], [-4.17, 0.003, 3.01], [-4.17, 4.226, 3.01], [-2.085, 3.392, 4.214], [-2.085, 0.837, 4.214], [-14.596, 3.392, 4.214], [-14.596, 0.837, 4.214], [-10.426, 3.392, 4.214], [-10.426, 0.837, 4.214], [-6.256, 3.392, 4.214], [-6.256, 0.837, 4.214], [-14.662, -0.082, 6.577], [-14.629, 4.148, 6.671], [-10.455, -0.063, 6.542], [-10.461, 4.159, 6.701], [-6.315, -0.017, 6.607], [-6.276, 4.233, 6.637], [-2.019, -0.054, 6.548], [-2.055, 4.2, 6.652], [-4.139, 1.007, 7.497], [-12.551, 0.725, 7.718], [-8.384, 0.779, 7.808], [-8.341, 3.311, 7.838], [-12.558, 3.293, 7.862], [-16.682, 3.29, 7.886], [-0.016, 0.734, 7.891], [-4.186, 3.634, 7.885], [-3.47, 1.203, 9.805], [-9.255, 6.345, 9.859], [-0.026, 6.439, 10.066], [-7.967, 4.206, 10.187], [-11.879, 0.624, 10.172], [-0.304, 4.051, 10.276], [-12.772, 3.201, 10.491], [-3.994, 3.819, 10.598], [-5.477, 0.26, 11.241], [-14.587, 6.489, 11.255], [-1.661, 0.826, 11.507], [-6.11, 4.747, 11.966], [-1.788, 3.328, 12.153], [-14.229, 1.84, 12.252], [-12.728, 5.277, 12.306], [-3.305, 5.934, 12.266], [-15.68, 4.402, 12.35], [-8.806, 3.874, 12.453], [-7.441, 1.137, 12.471], [-11.438, 2.677, 12.508], [-4.616, 2.218, 12.507], [-10.144, 6.681, 12.57], [-14.929, 6.445, 13.784], [-2.348, 1.228, 13.794], [-5.308, 0.066, 13.818], [-1.118, 5.355, 13.835], [-16.368, 2.342, 13.854], [-12.231, 0.69, 13.937], [-8.03, 5.828, 13.965], [-6.666, 3.096, 13.976], [-9.418, 1.9, 14.006], [-3.894, 4.146, 13.962], [-10.811, 4.668, 14.03], [-13.601, 3.54, 14.013], [-1.762, 3.286, 15.348], [-15.716, 4.423, 15.371], [-4.545, 2.085, 15.426], [-3.18, 6.129, 15.447], [-7.327, 1.032, 15.502], [-14.307, 1.566, 15.488], [-0.351, 0.434, 15.47], [-12.919, 5.541, 15.506], [-11.513, 2.68, 15.546], [-10.123, 6.678, 15.544], [-8.732, 3.869, 15.567], [-5.959, 4.986, 15.534], [-10.832, 4.702, 17.09], [-9.413, 1.867, 17.092], [-8.045, 5.846, 17.096], [-13.615, 3.565, 17.047], [-12.214, 0.727, 17.072], [-1.088, 5.224, 16.982], [-16.381, 2.458, 16.99], [-14.988, 6.358, 16.991], [-3.852, 4.095, 16.992], [-2.456, 1.32, 16.953], [-6.638, 2.981, 17.071], [-5.262, 0.174, 17.015], [-11.516, 2.725, 18.612], [-10.123, 6.683, 18.638], [-8.731, 3.858, 18.624], [-14.306, 1.572, 18.573], [-12.915, 5.543, 18.614], [-1.78, 3.27, 18.559], [-0.384, 0.44, 18.533], [-15.695, 4.417, 18.577], [-4.547, 2.131, 18.57], [-3.161, 6.096, 18.523], [-7.334, 1.019, 18.637], [-5.952, 4.963, 18.582], [-10.808, 4.707, 20.168], [-9.422, 1.893, 20.179], [-8.032, 5.815, 20.206], [-13.608, 3.56, 20.13], [-12.21, 0.765, 20.15], [-1.096, 5.26, 20.131], [-16.377, 2.412, 20.096], [-14.993, 6.392, 20.158], [-3.878, 4.132, 20.089], [-2.458, 1.259, 20.089], [-6.656, 3.004, 20.164], [-5.244, 0.127, 20.119]]}, "structure_relaxed_in_r2scan": {"lattice_angstrom": [[0.0, 6.778, 0.0], [-16.681, 0.0, 0.0], [-4.331, 1.81, 37.4]], "species": ["Mg", "Mg", "Mg", "Mg", "Mg", "Mg", "Mg", "Mg", "Mg", "Mg", "Mg", "Mg", "Rh", "Rh", "Rh", "Rh", "Rh", "Rh", "Rh", "Rh", "Rh", "Rh", "Rh", "Rh", "Mg", "Mg", "Mg", "Mg", "Mg", "Mg", "Mg", "Mg", "Mg", "Mg", "Mg", "Mg", "S", "S", "S", "S", "S", "S", "S", "S", "Cd", "Cd", "Cd", "Cd", "Cd", "Cd", "Cd", "Cd", "S", "S", "S", "S", "Cd", "S", "Cd", "S", "Cd", "S", "Cd", "S", "Cd", "S", "Cd", "S", "Cd", "S", "Cd", "S", "Cd", "S", "Cd", "S", "Cd", "S", "Cd", "S", "Cd", "S", "Cd", "S", "Cd", "S", "Cd", "S", "Cd", "S", "Cd", "S", "Cd", "S", "Cd", "S", "Cd", "S", "Cd", "S", "Cd", "S", "Cd", "S", "Cd", "S", "Cd", "S", "Cd", "S", "Cd", "S", "Cd", "S", "Cd", "S", "Cd", "S", "Cd", "S", "S", "S", "S", "Cd", "Cd", "Cd", "S", "Cd", "Cd", "Cd", "Mg", "S", "Cd", "S", "S", "S", "S", "S", "S", "Mg", "Mg", "Mg", "Mg", "Mg", "Mg", "Mg", "Mg", "Mg", "Mg", "Mg", "Rh", "Rh", "Rh", "Rh", "Rh", "Rh", "Rh", "Rh", "Rh", "Rh", "Rh", "Rh", "Mg", "Mg", "Mg", "Mg", "Mg", "Mg", "Mg", "Mg", "Mg", "Mg", "Mg", "Mg", "Rh", "Rh", "Rh", "Rh", "Rh", "Rh", "Rh", "Rh", "Rh", "Rh", "Rh", "Rh", "Mg", "Mg", "Mg", "Mg", "Mg", "Mg", "Mg", "Mg", "Mg", "Mg", "Mg", "Mg", "Rh", "Rh", "Rh", "Rh", "Rh", "Rh", "Rh", "Rh", "Rh", "Rh", "Rh", "Rh"], "cartesian_positions_angstrom": [[-0.239, 0.301, -15.862], [-14.139, 1.449, -15.754], [-11.374, 2.615, -15.716], [-8.557, 3.742, -15.694], [-9.979, 6.55, -15.695], [-7.18, 0.961, -15.681], [-12.751, 5.398, -15.692], [-15.529, 4.224, -15.695], [-5.788, 4.887, -15.663], [-4.357, 2.052, -15.632], [-3.015, 5.951, -15.647], [-1.634, 3.191, -15.634], [-14.909, 6.296, -14.186], [-12.061, 0.645, -14.185], [-9.283, 1.764, -14.169], [-5.067, 0.108, -14.136], [-7.87, 5.78, -14.155], [-16.292, 2.046, -14.147], [-13.453, 3.39, -14.148], [-0.9, 5.314, -14.131], [-10.63, 4.556, -14.116], [-2.236, 1.112, -14.09], [-6.435, 2.944, -14.07], [-3.788, 3.979, -13.936], [-15.57, 4.203, -12.77], [-1.559, 3.17, -12.689], [-8.491, 3.748, -12.647], [-12.74, 5.527, -12.63], [-14.17, 1.338, -12.553], [-7.219, 0.984, -12.595], [-9.916, -0.068, -12.519], [-5.942, 5.149, -12.476], [-2.975, 6.001, -12.47], [-11.375, 2.428, -12.413], [-4.358, 1.769, -12.32], [-0.193, 0.215, -12.014], [-10.544, 4.608, -11.632], [-13.527, 3.501, -11.588], [-4.072, 4.016, -11.357], [-0.416, 4.391, -10.831], [-5.938, 0.568, -10.501], [-2.214, 0.722, -10.445], [-15.015, 0.53, -10.309], [-10.558, 1.021, -10.325], [-6.689, 3.11, -10.248], [-15.266, 2.949, -9.738], [-9.428, 3.184, -9.746], [-2.318, 3.101, -9.654], [-10.429, 0.037, -7.989], [-2.114, -0.058, -8.003], [-6.24, -0.057, -8.011], [-14.622, -0.111, -7.886], [-6.214, 4.151, -7.884], [-14.581, 4.126, -7.66], [-10.361, 4.273, -7.68], [-2.143, 4.209, -7.496], [-8.244, 3.353, -6.578], [-8.304, 0.792, -6.696], [-4.299, 3.262, -6.534], [-4.186, 0.741, -6.672], [-16.67, 3.264, -6.521], [-16.73, 0.74, -6.668], [-12.43, 3.282, -6.603], [-12.532, 0.748, -6.666], [-4.17, 0.003, -4.214], [-4.17, 4.226, -4.214], [-16.681, 0.003, -4.214], [-16.681, 4.226, -4.214], [-12.511, 0.003, -4.214], [-12.511, 4.226, -4.214], [-8.341, 0.003, -4.214], [-8.341, 4.226, -4.214], [-6.256, 3.392, -3.01], [-6.256, 0.837, -3.01], [-2.085, 3.392, -3.01], [-2.085, 0.837, -3.01], [-14.596, 3.392, -3.01], [-14.596, 0.837, -3.01], [-10.426, 3.392, -3.01], [-10.426, 0.837, -3.01], [-2.085, 0.003, -0.602], [-2.085, 4.226, -0.602], [-14.596, 0.003, -0.602], [-14.596, 4.226, -0.602], [-10.426, 0.003, -0.602], [-10.426, 4.226, -0.602], [-6.256, 0.003, -0.602], [-6.256, 4.226, -0.602], [-4.17, 3.392, 0.602], [-4.17, 0.837, 0.602], [-16.681, 3.392, 0.602], [-16.681, 0.837, 0.602], [-12.511, 3.392, 0.602], [-12.511, 0.837, 0.602], [-8.341, 3.392, 0.602], [-8.341, 0.837, 0.602], [-16.681, 0.003, 3.01], [-16.681, 4.226, 3.01], [-12.511, 0.003, 3.01], [-12.511, 4.226, 3.01], [-8.341, 0.003, 3.01], [-8.341, 4.226, 3.01], [-4.17, 0.003, 3.01], [-4.17, 4.226, 3.01], [-2.085, 3.392, 4.214], [-2.085, 0.837, 4.214], [-14.596, 3.392, 4.214], [-14.596, 0.837, 4.214], [-10.426, 3.392, 4.214], [-10.426, 0.837, 4.214], [-6.256, 3.392, 4.214], [-6.256, 0.837, 4.214], [-14.644, -0.084, 6.592], [-14.63, 4.147, 6.658], [-10.452, -0.066, 6.558], [-10.459, 4.159, 6.685], [-6.302, -0.009, 6.624], [-6.261, 4.24, 6.62], [-2.008, -0.052, 6.558], [-2.056, 4.203, 6.641], [-4.124, 1.015, 7.489], [-12.542, 0.727, 7.711], [-8.378, 0.809, 7.761], [-8.331, 3.338, 7.85], [-12.559, 3.295, 7.884], [-16.681, 3.29, 7.902], [-0.004, 0.734, 7.886], [-4.184, 3.648, 7.919], [-3.473, 1.191, 9.816], [-9.214, 6.437, 9.884], [-0.042, 6.45, 10.074], [-7.946, 4.256, 10.159], [-11.854, 0.634, 10.191], [-0.327, 4.066, 10.263], [-12.777, 3.196, 10.473], [-4.0, 3.802, 10.576], [-5.459, 0.246, 11.248], [-14.615, 6.483, 11.271], [-1.656, 0.828, 11.504], [-6.104, 4.738, 11.943], [-1.796, 3.326, 12.156], [-14.223, 1.827, 12.268], [-12.735, 5.298, 12.313], [-3.293, 5.954, 12.304], [-15.69, 4.404, 12.353], [-8.828, 3.87, 12.405], [-7.435, 1.113, 12.472], [-11.452, 2.686, 12.516], [-4.612, 2.198, 12.521], [-10.149, 6.692, 12.566], [-14.923, 6.447, 13.789], [-2.342, 1.248, 13.813], [-5.325, 0.053, 13.836], [-1.103, 5.345, 13.824], [-16.381, 2.346, 13.84], [-12.246, 0.704, 13.94], [-8.027, 5.793, 13.938], [-6.678, 3.107, 13.956], [-9.404, 1.915, 13.987], [-3.913, 4.138, 13.97], [-10.824, 4.679, 14.02], [-13.595, 3.55, 14.016], [-1.762, 3.296, 15.348], [-15.723, 4.416, 15.372], [-4.542, 2.074, 15.428], [-3.178, 6.132, 15.435], [-7.332, 1.019, 15.491], [-14.316, 1.576, 15.486], [-0.351, 0.432, 15.468], [-12.923, 5.546, 15.508], [-11.503, 2.68, 15.549], [-10.125, 6.687, 15.539], [-8.75, 3.872, 15.568], [-5.968, 4.976, 15.536], [-10.836, 4.704, 17.106], [-9.411, 1.869, 17.106], [-8.049, 5.842, 17.108], [-13.616, 3.565, 17.06], [-12.225, 0.73, 17.08], [-1.096, 5.23, 16.992], [-16.381, 2.453, 17.007], [-14.988, 6.361, 16.984], [-3.859, 4.103, 16.992], [-2.447, 1.319, 16.95], [-6.645, 2.972, 17.076], [-5.27, 0.16, 17.011], [-11.521, 2.724, 18.622], [-10.129, 6.684, 18.642], [-8.735, 3.86, 18.632], [-14.314, 1.568, 18.579], [-12.918, 5.542, 18.617], [-1.783, 3.269, 18.553], [-0.382, 0.432, 18.544], [-15.704, 4.426, 18.575], [-4.542, 2.124, 18.552], [-3.16, 6.102, 18.52], [-7.333, 1.013, 18.639], [-5.953, 4.957, 18.582], [-10.804, 4.708, 20.176], [-9.426, 1.891, 20.17], [-8.038, 5.819, 20.212], [-13.623, 3.561, 20.126], [-12.215, 0.758, 20.15], [-1.099, 5.249, 20.136], [-16.385, 2.418, 20.094], [-14.984, 6.387, 20.171], [-3.872, 4.133, 20.072], [-2.453, 1.26, 20.084], [-6.66, 3.005, 20.148], [-5.245, 0.123, 20.096]]}}, {"contact_face": "(100)", "contact_strains_percent": [3.4, -4.6], "area_angstrom2": 113.1, "formula": "Cd55Mg61Rh48S61", "electron_barrier_eV": 0.24, "hole_barrier_eV": 1.93, "interface_energy_J_per_m2": 0.09, "rough_electron_barriers_at_the_semiconductors_upper_and_lower_faces_from_the_field_in_its_middle_eV": [-0.13, 0.6], "k_mesh": [4, 2, 1], "largest_force_eV_per_angstrom": 0.089, "relaxation_settled": true, "thickest_mixed_layer_angstrom": 0.5, "contact_atoms": 109, "contact_atoms_over_3.6_angstrom_from_the_semiconductors": 75, "structure_from_the_learned_potential": {"lattice_angstrom": [[8.341, 0.0, 0.0], [0.0, 13.555, 0.0], [3.351, -6.418, 40.603]], "species": ["Mg", "Mg", "Mg", "Mg", "Mg", "Mg", "Mg", "Mg", "Mg", "Mg", "Mg", "Mg", "Rh", "Rh", "Rh", "Rh", "Rh", "Rh", "Rh", "Rh", "Rh", "Rh", "Rh", "Rh", "Mg", "Mg", "Mg", "Mg", "Mg", "Mg", "Mg", "Mg", "Mg", "Mg", "Mg", "Mg", "S", "S", "S", "S", "S", "Cd", "S", "S", "Cd", "S", "Cd", "Cd", "Cd", "S", "Cd", "Cd", "S", "Cd", "S", "S", "S", "Cd", "S", "S", "Cd", "S", "Cd", "Cd", "Cd", "S", "Cd", "S", "Cd", "S", "Cd", "S", "Cd", "S", "Cd", "S", "Cd", "S", "Cd", "S", "Cd", "S", "Cd", "S", "Cd", "S", "Cd", "S", "Cd", "S", "Cd", "S", "Cd", "S", "Cd", "S", "Cd", "S", "Cd", "S", "Cd", "S", "Cd", "S", "Cd", "S", "Cd", "S", "Cd", "S", "Cd", "S", "Cd", "S", "Cd", "S", "Cd", "S", "Cd", "S", "Cd", "S", "Cd", "S", "Cd", "S", "Cd", "S", "Cd", "S", "S", "S", "Cd", "Cd", "S", "S", "Cd", "Cd", "Cd", "Cd", "Cd", "Cd", "S", "S", "S", "S", "S", "S", "Mg", "Cd", "Cd", "S", "S", "Mg", "Mg", "Mg", "Mg", "Mg", "Mg", "Mg", "Mg", "Mg", "Mg", "Mg", "Mg", "Rh", "Rh", "Rh", "Rh", "Rh", "Rh", "Rh", "Rh", "Rh", "Rh", "Rh", "Rh", "Mg", "Mg", "Mg", "Mg", "Mg", "Mg", "Mg", "Mg", "Mg", "Mg", "Mg", "Mg", "Rh", "Rh", "Rh", "Rh", "Rh", "Rh", "Rh", "Rh", "Rh", "Rh", "Rh", "Rh", "Mg", "Mg", "Mg", "Mg", "Mg", "Mg", "Mg", "Mg", "Mg", "Mg", "Mg", "Mg", "Rh", "Rh", "Rh", "Rh", "Rh", "Rh", "Rh", "Rh", "Rh", "Rh", "Rh", "Rh"], "cartesian_positions_angstrom": [[7.068, 9.236, -17.917], [2.904, 4.7, -17.93], [0.82, 11.507, -17.903], [4.971, 2.497, -17.922], [2.893, 0.231, -17.907], [4.973, 6.988, -17.904], [2.892, 9.242, -17.891], [0.796, 6.972, -17.894], [7.082, 0.21, -17.894], [0.822, 2.461, -17.904], [7.082, 4.734, -17.894], [5.006, 11.533, -17.868], [2.893, 6.878, -16.378], [5.029, 9.269, -16.356], [4.967, 0.286, -16.372], [7.06, 2.544, -16.367], [0.764, 9.229, -16.338], [0.839, 0.209, -16.338], [2.873, 11.537, -16.323], [4.966, 4.71, -16.324], [7.151, 11.476, -16.302], [7.031, 6.942, -16.324], [2.895, 2.515, -16.306], [0.868, 4.685, -16.298], [2.921, 9.185, -14.982], [7.083, 0.304, -14.901], [5.153, 11.627, -14.834], [0.851, 6.862, -14.814], [4.833, 7.004, -14.781], [4.984, 2.568, -14.756], [6.997, 9.159, -14.736], [0.785, 2.562, -14.737], [7.083, 4.642, -14.739], [2.907, 0.292, -14.712], [2.95, 4.678, -14.67], [0.586, 11.481, -14.306], [2.985, 11.462, -13.905], [0.875, 9.028, -13.776], [6.931, 6.777, -13.654], [0.731, 0.459, -13.518], [5.099, 0.48, -13.506], [4.433, 9.277, -12.69], [4.088, 4.231, -11.97], [8.336, 4.037, -11.851], [4.096, 6.737, -11.568], [8.257, 11.088, -11.422], [8.212, 6.503, -11.257], [4.291, 13.379, -11.127], [0.065, 13.542, -10.979], [4.235, 10.898, -10.807], [6.203, 3.495, -10.501], [2.095, 3.454, -10.469], [1.969, 7.533, -10.3], [1.876, 10.121, -10.182], [6.178, 7.522, -10.165], [2.243, 0.901, -10.132], [6.296, 0.961, -10.076], [6.496, 10.072, -9.947], [6.232, 4.184, -7.986], [2.079, 4.195, -7.988], [2.067, 6.739, -7.857], [2.048, 11.003, -7.783], [6.291, 0.042, -7.692], [2.122, 13.561, -7.733], [6.208, 6.714, -7.745], [6.298, 11.037, -7.638], [4.143, 10.166, -6.618], [4.118, 7.605, -6.625], [4.152, 3.446, -6.665], [4.186, 0.885, -6.576], [0.039, 10.106, -6.551], [-0.011, 7.563, -6.633], [-0.012, 3.46, -6.674], [0.049, 0.899, -6.584], [0.0, 0.003, -4.214], [0.0, 11.004, -4.214], [0.0, 6.781, -4.214], [0.0, 4.226, -4.214], [4.17, 0.003, -4.214], [4.17, 11.004, -4.214], [4.17, 6.781, -4.214], [4.17, 4.226, -4.214], [6.256, 10.169, -3.01], [6.256, 7.615, -3.01], [6.256, 3.392, -3.01], [6.256, 0.837, -3.01], [2.085, 10.169, -3.01], [2.085, 7.615, -3.01], [2.085, 3.392, -3.01], [2.085, 0.837, -3.01], [2.085, 0.003, -0.602], [2.085, 11.004, -0.602], [2.085, 6.781, -0.602], [2.085, 4.226, -0.602], [6.256, 0.003, -0.602], [6.256, 11.004, -0.602], [6.256, 6.781, -0.602], [6.256, 4.226, -0.602], [0.0, 10.169, 0.602], [0.0, 7.615, 0.602], [0.0, 3.392, 0.602], [0.0, 0.837, 0.602], [4.17, 10.169, 0.602], [4.17, 7.615, 0.602], [4.17, 3.392, 0.602], [4.17, 0.837, 0.602], [4.17, 0.003, 3.01], [4.17, 11.004, 3.01], [4.17, 6.781, 3.01], [4.17, 4.226, 3.01], [0.0, 0.003, 3.01], [0.0, 11.004, 3.01], [0.0, 6.781, 3.01], [0.0, 4.226, 3.01], [2.085, 10.169, 4.214], [2.085, 7.615, 4.214], [2.085, 3.392, 4.214], [2.085, 0.837, 4.214], [6.256, 10.169, 4.214], [6.256, 7.615, 4.214], [6.256, 3.392, 4.214], [6.256, 0.837, 4.214], [6.252, 0.044, 6.609], [6.255, 11.041, 6.627], [6.253, 6.592, 6.478], [6.253, 4.076, 6.737], [2.083, 0.04, 6.608], [2.086, 11.037, 6.623], [2.083, 6.616, 6.507], [2.082, 4.091, 6.738], [8.326, 7.578, 7.536], [4.18, 7.577, 7.54], [8.341, 10.12, 7.716], [4.172, 10.118, 7.716], [4.167, 0.809, 7.911], [8.34, 0.807, 7.911], [-0.002, 3.366, 8.049], [4.165, 3.369, 8.051], [8.192, 6.549, 9.768], [4.331, 6.546, 9.772], [4.158, 13.347, 10.17], [8.346, 13.346, 10.171], [0.025, 10.805, 10.201], [4.14, 10.805, 10.201], [8.275, 4.106, 10.551], [4.243, 4.103, 10.555], [2.09, 7.337, 10.826], [6.261, 7.478, 11.009], [2.088, 4.888, 11.21], [6.252, 9.966, 11.404], [2.082, 9.873, 11.472], [6.252, 0.457, 11.703], [2.081, 0.458, 11.715], [6.248, 2.733, 13.277], [8.214, 4.982, 13.271], [4.287, 4.985, 13.279], [2.08, 7.318, 13.326], [2.078, 2.69, 13.39], [2.079, 11.995, 13.456], [6.25, 12.004, 13.464], [8.333, 0.57, 13.469], [4.167, 0.57, 13.468], [6.251, 7.315, 13.437], [8.306, 9.653, 13.464], [4.196, 9.654, 13.464], [2.079, 5.024, 14.612], [2.081, 9.633, 14.748], [6.251, 9.662, 14.836], [8.302, 2.799, 14.885], [4.196, 2.798, 14.882], [6.253, 5.022, 14.873], [0.012, 7.301, 14.873], [4.15, 7.303, 14.874], [8.335, 11.91, 14.969], [4.164, 11.909, 14.969], [6.25, 0.602, 15.018], [2.08, 0.576, 15.028], [4.128, 5.081, 16.419], [0.034, 5.081, 16.421], [2.081, 7.326, 16.43], [2.078, 2.87, 16.464], [6.251, 7.338, 16.439], [0.007, 9.581, 16.452], [4.154, 9.581, 16.452], [6.25, 2.853, 16.514], [2.079, 11.84, 16.515], [6.25, 11.862, 16.522], [8.333, 0.591, 16.553], [4.165, 0.59, 16.552], [8.337, 7.33, 18.026], [4.165, 7.328, 18.027], [2.08, 9.587, 18.001], [8.338, 11.859, 18.056], [6.251, 9.59, 17.999], [4.163, 11.859, 18.054], [2.078, 0.582, 18.08], [8.343, 2.853, 18.059], [6.246, 0.58, 18.079], [4.154, 2.852, 18.055], [2.084, 5.089, 18.029], [6.251, 5.098, 18.01], [8.338, 9.594, 19.572], [4.163, 9.591, 19.569], [2.082, 11.861, 19.593], [8.335, 0.582, 19.616], [6.25, 11.86, 19.592], [4.155, 0.578, 19.618], [2.081, 2.834, 19.612], [8.328, 5.102, 19.591], [6.244, 2.849, 19.604], [4.18, 5.094, 19.597], [2.08, 7.346, 19.586], [6.254, 7.338, 19.586], [8.34, 7.355, 21.176], [4.165, 7.348, 21.165], [2.083, 9.608, 21.126], [8.342, 11.862, 21.132], [6.246, 9.604, 21.111], [4.164, 11.85, 21.136], [2.071, 0.558, 21.182], [8.325, 2.852, 21.159], [6.24, 0.569, 21.142], [4.166, 2.836, 21.187], [2.08, 5.09, 21.132], [6.264, 5.091, 21.19]]}, "structure_relaxed_in_r2scan": {"lattice_angstrom": [[8.341, 0.0, 0.0], [0.0, 13.555, 0.0], [3.353, -6.42, 40.639]], "species": ["Mg", "Mg", "Mg", "Mg", "Mg", "Mg", "Mg", "Mg", "Mg", "Mg", "Mg", "Mg", "Rh", "Rh", "Rh", "Rh", "Rh", "Rh", "Rh", "Rh", "Rh", "Rh", "Rh", "Rh", "Mg", "Mg", "Mg", "Mg", "Mg", "Mg", "Mg", "Mg", "Mg", "Mg", "Mg", "Mg", "S", "S", "S", "S", "S", "Cd", "S", "S", "Cd", "S", "Cd", "Cd", "Cd", "S", "Cd", "Cd", "S", "Cd", "S", "S", "S", "Cd", "S", "S", "Cd", "S", "Cd", "Cd", "Cd", "S", "Cd", "S", "Cd", "S", "Cd", "S", "Cd", "S", "Cd", "S", "Cd", "S", "Cd", "S", "Cd", "S", "Cd", "S", "Cd", "S", "Cd", "S", "Cd", "S", "Cd", "S", "Cd", "S", "Cd", "S", "Cd", "S", "Cd", "S", "Cd", "S", "Cd", "S", "Cd", "S", "Cd", "S", "Cd", "S", "Cd", "S", "Cd", "S", "Cd", "S", "Cd", "S", "Cd", "S", "Cd", "S", "Cd", "S", "Cd", "S", "Cd", "S", "Cd", "S", "S", "S", "Cd", "Cd", "S", "S", "Cd", "Cd", "Cd", "Cd", "Cd", "Cd", "S", "S", "S", "S", "S", "S", "Mg", "Cd", "Cd", "S", "S", "Mg", "Mg", "Mg", "Mg", "Mg", "Mg", "Mg", "Mg", "Mg", "Mg", "Mg", "Mg", "Rh", "Rh", "Rh", "Rh", "Rh", "Rh", "Rh", "Rh", "Rh", "Rh", "Rh", "Rh", "Mg", "Mg", "Mg", "Mg", "Mg", "Mg", "Mg", "Mg", "Mg", "Mg", "Mg", "Mg", "Rh", "Rh", "Rh", "Rh", "Rh", "Rh", "Rh", "Rh", "Rh", "Rh", "Rh", "Rh", "Mg", "Mg", "Mg", "Mg", "Mg", "Mg", "Mg", "Mg", "Mg", "Mg", "Mg", "Mg", "Rh", "Rh", "Rh", "Rh", "Rh", "Rh", "Rh", "Rh", "Rh", "Rh", "Rh", "Rh"], "cartesian_positions_angstrom": [[7.062, 9.217, -17.937], [2.904, 4.702, -17.965], [0.825, 11.514, -17.914], [4.972, 2.5, -17.949], [2.897, 0.224, -17.927], [4.974, 6.997, -17.921], [2.891, 9.247, -17.902], [0.78, 6.979, -17.912], [7.081, 0.211, -17.917], [0.817, 2.465, -17.933], [7.075, 4.749, -17.912], [5.007, 11.547, -17.888], [2.88, 6.873, -16.409], [5.038, 9.285, -16.372], [4.967, 0.304, -16.398], [7.057, 2.556, -16.401], [0.755, 9.229, -16.366], [0.837, 0.23, -16.377], [2.887, 11.547, -16.367], [4.952, 4.724, -16.336], [7.148, 11.468, -16.327], [7.023, 6.94, -16.333], [2.89, 2.513, -16.339], [0.873, 4.693, -16.317], [2.91, 9.219, -15.012], [7.081, 0.309, -14.928], [5.152, 11.628, -14.848], [0.837, 6.876, -14.839], [4.828, 7.02, -14.812], [4.986, 2.574, -14.8], [6.992, 9.159, -14.744], [0.782, 2.552, -14.787], [7.08, 4.655, -14.781], [2.91, 0.274, -14.745], [2.942, 4.681, -14.702], [0.625, 11.485, -14.396], [2.999, 11.468, -13.895], [0.863, 9.039, -13.794], [6.924, 6.768, -13.661], [0.733, 0.454, -13.553], [5.096, 0.51, -13.54], [4.46, 9.278, -12.726], [4.091, 4.235, -11.898], [8.328, 4.049, -11.775], [4.111, 6.757, -11.567], [8.269, 11.087, -11.39], [8.2, 6.524, -11.266], [4.295, 13.387, -11.166], [0.071, 13.546, -11.023], [4.257, 10.911, -10.808], [6.179, 3.502, -10.504], [2.097, 3.461, -10.456], [1.962, 7.548, -10.283], [1.908, 10.125, -10.206], [6.192, 7.548, -10.12], [2.248, 0.904, -10.133], [6.303, 0.962, -10.08], [6.497, 10.088, -9.942], [6.231, 4.188, -7.956], [2.082, 4.204, -7.956], [2.068, 6.748, -7.872], [2.054, 11.001, -7.771], [6.295, 0.047, -7.72], [2.124, 13.554, -7.762], [6.211, 6.715, -7.74], [6.304, 11.05, -7.614], [4.149, 10.16, -6.633], [4.116, 7.604, -6.611], [4.154, 3.432, -6.675], [4.19, 0.875, -6.57], [0.043, 10.105, -6.562], [-0.006, 7.566, -6.615], [-0.01, 3.448, -6.689], [0.055, 0.891, -6.577], [0.0, 0.003, -4.214], [0.0, 11.004, -4.214], [0.0, 6.781, -4.214], [0.0, 4.226, -4.214], [4.17, 0.003, -4.214], [4.17, 11.004, -4.214], [4.17, 6.781, -4.214], [4.17, 4.226, -4.214], [6.256, 10.169, -3.01], [6.256, 7.615, -3.01], [6.256, 3.392, -3.01], [6.256, 0.837, -3.01], [2.085, 10.169, -3.01], [2.085, 7.615, -3.01], [2.085, 3.392, -3.01], [2.085, 0.837, -3.01], [2.085, 0.003, -0.602], [2.085, 11.004, -0.602], [2.085, 6.781, -0.602], [2.085, 4.226, -0.602], [6.256, 0.003, -0.602], [6.256, 11.004, -0.602], [6.256, 6.781, -0.602], [6.256, 4.226, -0.602], [0.0, 10.169, 0.602], [0.0, 7.615, 0.602], [0.0, 3.392, 0.602], [0.0, 0.837, 0.602], [4.17, 10.169, 0.602], [4.17, 7.615, 0.602], [4.17, 3.392, 0.602], [4.17, 0.837, 0.602], [4.17, 0.003, 3.01], [4.17, 11.004, 3.01], [4.17, 6.781, 3.01], [4.17, 4.226, 3.01], [0.0, 0.003, 3.01], [0.0, 11.004, 3.01], [0.0, 6.781, 3.01], [0.0, 4.226, 3.01], [2.085, 10.169, 4.214], [2.085, 7.615, 4.214], [2.085, 3.392, 4.214], [2.085, 0.837, 4.214], [6.256, 10.169, 4.214], [6.256, 7.615, 4.214], [6.256, 3.392, 4.214], [6.256, 0.837, 4.214], [6.254, 0.026, 6.627], [6.255, 11.026, 6.611], [6.256, 6.586, 6.489], [6.255, 4.076, 6.711], [2.084, 0.018, 6.624], [2.084, 11.018, 6.608], [2.084, 6.613, 6.524], [2.084, 4.093, 6.713], [8.325, 7.577, 7.52], [4.185, 7.576, 7.517], [8.338, 10.111, 7.744], [4.171, 10.11, 7.744], [4.166, 0.799, 7.888], [8.341, 0.799, 7.888], [0.004, 3.362, 8.05], [4.164, 3.362, 8.05], [8.183, 6.551, 9.774], [4.333, 6.547, 9.769], [4.154, 13.37, 10.199], [8.348, 13.371, 10.2], [0.035, 10.817, 10.187], [4.131, 10.816, 10.185], [8.273, 4.118, 10.495], [4.239, 4.116, 10.496], [2.09, 7.337, 10.763], [6.255, 7.519, 10.967], [2.085, 4.874, 11.227], [6.253, 9.999, 11.41], [2.083, 9.861, 11.483], [6.249, 0.463, 11.689], [2.08, 0.478, 11.706], [6.25, 2.733, 13.289], [8.231, 4.972, 13.313], [4.275, 4.976, 13.311], [2.078, 7.32, 13.295], [2.071, 2.699, 13.436], [2.08, 11.995, 13.47], [6.248, 12.007, 13.486], [8.332, 0.571, 13.485], [4.165, 0.571, 13.487], [6.256, 7.305, 13.402], [8.306, 9.656, 13.483], [4.197, 9.664, 13.482], [2.085, 5.047, 14.622], [2.082, 9.633, 14.753], [6.251, 9.664, 14.843], [8.283, 2.788, 14.9], [4.204, 2.794, 14.89], [6.252, 5.021, 14.872], [0.011, 7.298, 14.852], [4.154, 7.302, 14.848], [8.335, 11.919, 14.981], [4.163, 11.921, 14.983], [6.25, 0.6, 15.048], [2.078, 0.572, 15.046], [4.131, 5.085, 16.422], [0.036, 5.08, 16.424], [2.082, 7.327, 16.418], [2.074, 2.876, 16.463], [6.254, 7.342, 16.428], [0.009, 9.572, 16.45], [4.154, 9.575, 16.45], [6.244, 2.849, 16.528], [2.077, 11.832, 16.522], [6.25, 11.855, 16.53], [8.336, 0.591, 16.564], [4.162, 0.594, 16.562], [8.34, 7.33, 18.035], [4.167, 7.331, 18.036], [2.081, 9.579, 18.005], [8.334, 11.853, 18.072], [6.252, 9.589, 18.003], [4.163, 11.854, 18.066], [2.079, 0.58, 18.092], [8.341, 2.854, 18.069], [6.247, 0.57, 18.096], [4.149, 2.857, 18.073], [2.088, 5.094, 18.032], [6.254, 5.096, 18.022], [8.339, 9.588, 19.581], [4.164, 9.588, 19.578], [2.082, 11.854, 19.601], [8.336, 0.588, 19.628], [6.246, 11.853, 19.605], [4.151, 0.582, 19.631], [2.075, 2.834, 19.631], [8.334, 5.103, 19.609], [6.242, 2.853, 19.618], [4.183, 5.099, 19.613], [2.082, 7.336, 19.6], [6.257, 7.327, 19.595], [8.342, 7.363, 21.188], [4.17, 7.351, 21.18], [2.085, 9.601, 21.135], [8.342, 11.864, 21.136], [6.247, 9.59, 21.124], [4.161, 11.85, 21.15], [2.066, 0.555, 21.188], [8.318, 2.858, 21.185], [6.236, 0.581, 21.155], [4.165, 2.841, 21.212], [2.088, 5.079, 21.168], [6.266, 5.087, 21.217]]}}, {"contact_face": "(110)", "contact_strains_percent": [5.1, -0.4], "area_angstrom2": 113.1, "formula": "Cd51Mg57Rh48S57", "electron_barrier_eV": -0.08, "hole_barrier_eV": 2.25, "interface_energy_J_per_m2": 0.14, "rough_electron_barriers_at_the_semiconductors_upper_and_lower_faces_from_the_field_in_its_middle_eV": [-0.3, 0.13], "k_mesh": [4, 4, 1], "largest_force_eV_per_angstrom": 0.024, "relaxation_settled": true, "thickest_mixed_layer_angstrom": 2.7, "contact_atoms": 105, "contact_atoms_over_3.6_angstrom_from_the_semiconductors": 61, "structure_from_the_learned_potential": {"lattice_angstrom": [[8.341, 6.778, 0.0], [-8.341, 6.778, 0.0], [5.857, 1.208, 38.523]], "species": ["Rh", "Mg", "Mg", "Rh", "Mg", "Mg", "Mg", "Mg", "Mg", "Rh", "Rh", "Rh", "Rh", "Rh", "Rh", "Mg", "S", "Mg", "Mg", "Rh", "Rh", "Rh", "Mg", "Mg", "Mg", "Mg", "Rh", "Rh", "Mg", "Mg", "Rh", "S", "S", "S", "S", "Cd", "Cd", "Mg", "S", "S", "Cd", "Cd", "S", "Cd", "S", "Cd", "Cd", "S", "S", "Cd", "S", "Cd", "S", "Cd", "Cd", "S", "Cd", "S", "Cd", "S", "Cd", "S", "Cd", "S", "Cd", "S", "Cd", "S", "Cd", "S", "Cd", "S", "Cd", "S", "Cd", "S", "Cd", "S", "Cd", "S", "Cd", "S", "Cd", "S", "Cd", "S", "Cd", "S", "Cd", "S", "Cd", "S", "Cd", "S", "Cd", "S", "Cd", "S", "Cd", "S", "Cd", "S", "Cd", "S", "Cd", "S", "Cd", "S", "Cd", "S", "Cd", "S", "Cd", "S", "Cd", "S", "Cd", "S", "Cd", "S", "Cd", "Cd", "S", "Cd", "S", "S", "Cd", "S", "Cd", "S", "Mg", "Cd", "S", "S", "Mg", "Mg", "Mg", "S", "Rh", "Mg", "Mg", "Mg", "Rh", "Cd", "S", "Mg", "S", "Cd", "S", "Rh", "Rh", "Rh", "Rh", "Rh", "Rh", "Rh", "Mg", "Mg", "Mg", "Rh", "Mg", "Mg", "Mg", "Mg", "Mg", "Mg", "Mg", "Mg", "Mg", "Mg", "Mg", "Mg", "Mg", "Rh", "Rh", "Rh", "Rh", "Rh", "Rh", "Rh", "Rh", "Mg", "Mg", "Mg", "Mg", "Mg", "Mg", "Mg", "Mg", "Rh", "Rh", "Rh", "Rh", "Rh", "Rh", "Rh", "Rh", "Mg", "Mg", "Mg", "Mg", "Mg", "Mg", "Mg", "Mg", "Rh", "Rh", "Rh", "Rh", "Rh", "Rh", "Rh", "Rh"], "cartesian_positions_angstrom": [[-7.085, 6.63, -15.479], [1.456, 6.589, -15.455], [-1.932, 5.708, -15.434], [6.458, 5.717, -15.432], [-5.037, 4.887, -15.446], [2.345, 2.374, -15.394], [0.284, 10.789, -15.419], [-0.847, 1.537, -15.403], [-2.815, 9.932, -15.368], [0.273, 4.089, -15.356], [3.46, 4.862, -15.357], [-3.94, 7.418, -15.339], [-2.927, 3.19, -15.328], [2.395, 9.135, -15.319], [-0.71, 8.245, -15.326], [4.457, 7.432, -15.285], [-0.171, 6.348, -13.525], [-0.293, 12.926, -13.494], [-5.739, 7.068, -13.351], [0.636, 1.998, -13.303], [-3.723, 5.394, -13.3], [-4.334, 9.423, -13.258], [-1.472, 3.702, -13.226], [-2.293, 7.848, -13.238], [5.073, 5.343, -13.18], [1.933, 4.358, -13.178], [1.701, 11.148, -13.191], [-1.116, 10.334, -13.161], [3.942, 9.485, -13.145], [0.965, 8.634, -13.107], [6.132, 7.848, -13.022], [0.096, 11.398, -11.452], [3.892, 4.107, -11.388], [0.111, 3.839, -11.233], [-3.992, 4.314, -11.204], [-4.096, 7.059, -11.14], [-0.009, 0.6, -11.033], [-0.042, 6.316, -10.978], [1.934, 7.659, -10.594], [5.854, 7.538, -10.582], [-2.09, 10.102, -10.514], [2.089, 10.212, -10.272], [-1.897, 7.553, -10.047], [-2.139, 3.159, -9.916], [-6.176, 7.528, -9.835], [2.201, 3.24, -9.755], [2.078, 7.001, -8.076], [-2.084, 10.932, -8.049], [2.084, 10.849, -7.812], [6.186, 6.693, -8.058], [-2.059, 4.198, -7.668], [-2.076, 6.754, -7.62], [2.068, 4.42, -7.621], [-6.26, 6.571, -7.491], [0.045, 3.297, -6.55], [-0.113, 0.758, -6.669], [-4.173, 3.286, -6.56], [4.179, 7.535, -6.719], [4.237, 3.482, -6.634], [-4.173, 7.67, -6.571], [-0.09, 10.176, -6.629], [0.059, 7.63, -6.614], [4.17, 6.781, -4.214], [4.17, 4.226, -4.214], [0.0, 6.781, -4.214], [0.0, 4.226, -4.214], [0.0, 0.003, -4.214], [0.0, 11.004, -4.214], [-4.17, 6.781, -4.214], [-4.17, 4.226, -4.214], [2.085, 3.392, -3.01], [-6.256, 7.615, -3.01], [-2.085, 3.392, -3.01], [6.256, 7.615, -3.01], [-2.085, 10.169, -3.01], [-2.085, 7.615, -3.01], [2.085, 10.169, -3.01], [2.085, 7.615, -3.01], [6.256, 6.781, -0.602], [-2.085, 11.004, -0.602], [2.085, 6.781, -0.602], [2.085, 4.226, -0.602], [-6.256, 6.781, -0.602], [2.085, 11.004, -0.602], [-2.085, 6.781, -0.602], [-2.085, 4.226, -0.602], [4.17, 3.392, 0.602], [-4.17, 7.615, 0.602], [0.0, 3.392, 0.602], [0.0, 0.837, 0.602], [0.0, 10.169, 0.602], [0.0, 7.615, 0.602], [-4.17, 3.392, 0.602], [4.17, 7.615, 0.602], [0.0, 0.003, 3.01], [0.0, 11.004, 3.01], [4.17, 6.781, 3.01], [4.17, 4.226, 3.01], [-4.17, 6.781, 3.01], [-4.17, 4.226, 3.01], [0.0, 6.781, 3.01], [0.0, 4.226, 3.01], [-2.085, 10.169, 4.214], [-2.085, 7.615, 4.214], [2.085, 3.392, 4.214], [-6.256, 7.615, 4.214], [2.085, 10.169, 4.214], [2.085, 7.615, 4.214], [-2.085, 3.392, 4.214], [6.256, 7.615, 4.214], [-6.302, 6.721, 6.587], [2.034, 10.959, 6.663], [6.24, 6.726, 6.553], [-2.113, 10.959, 6.64], [-2.017, 6.774, 6.58], [-2.033, 4.228, 6.62], [2.013, 6.785, 6.576], [2.193, 4.215, 6.669], [0.07, 3.277, 7.657], [4.144, 7.672, 7.696], [-4.146, 3.452, 7.738], [-4.12, 10.016, 7.851], [-4.161, 7.448, 7.798], [-0.056, 10.147, 7.87], [-0.057, 0.766, 7.836], [-0.002, 7.586, 7.972], [1.122, 6.475, 10.005], [0.165, 4.038, 10.087], [7.1, 7.298, 10.065], [-0.355, 11.255, 10.159], [-3.574, 7.354, 10.142], [4.152, 7.156, 10.13], [-4.144, 4.312, 10.236], [-3.49, 9.817, 10.465], [1.889, 11.378, 10.98], [-1.901, 4.531, 11.2], [-1.2, 9.377, 11.769], [-1.862, 6.827, 12.137], [-4.208, 6.056, 12.26], [3.897, 9.422, 12.24], [4.77, 4.846, 12.277], [1.147, 3.945, 12.325], [5.676, 7.466, 12.31], [2.557, 6.659, 12.358], [-6.536, 6.59, 12.413], [-0.619, 12.509, 12.426], [1.336, 9.431, 12.414], [-4.831, 8.849, 12.52], [-1.632, 2.729, 12.837], [2.91, 4.34, 14.244], [-1.347, 7.787, 14.311], [6.202, 5.165, 14.448], [-0.258, 3.531, 14.516], [2.05, 8.523, 14.467], [-7.332, 6.123, 14.554], [-3.193, 2.725, 14.518], [-2.312, 5.302, 14.463], [-5.338, 4.404, 14.561], [-0.06, 10.281, 14.556], [-4.344, 7.062, 14.654], [4.185, 6.91, 14.614], [0.816, 6.08, 14.578], [-1.155, 0.893, 14.664], [1.826, 1.883, 14.712], [-3.224, 9.553, 14.684], [4.548, 4.814, 16.678], [3.506, 9.052, 16.723], [0.376, 8.184, 16.639], [-0.67, 12.409, 16.72], [-1.719, 3.122, 16.755], [-5.879, 6.508, 16.761], [1.455, 3.997, 16.687], [-2.691, 7.375, 16.694], [-4.828, 9.062, 16.749], [2.489, 6.533, 16.652], [-0.678, 5.627, 16.663], [-1.656, 9.893, 16.702], [5.607, 7.354, 16.767], [1.429, 10.75, 16.699], [0.348, 1.409, 16.785], [-3.784, 4.825, 16.659], [4.018, 6.922, 18.859], [-5.334, 4.39, 18.849], [-0.131, 10.322, 18.86], [-1.182, 1.0, 18.912], [-2.236, 5.231, 18.839], [1.959, 1.86, 18.864], [0.904, 6.089, 18.802], [-3.25, 9.488, 18.862], [2.994, 4.392, 18.851], [1.946, 8.624, 18.834], [-1.17, 7.788, 18.846], [6.11, 5.235, 18.856], [-3.273, 2.682, 18.869], [-7.444, 6.08, 18.854], [-0.123, 3.551, 18.846], [-4.292, 6.942, 18.833], [3.504, 9.038, 21.017], [-5.86, 6.494, 20.961], [-0.644, 12.454, 21.004], [-1.666, 3.114, 21.003], [-2.772, 7.358, 20.958], [1.419, 3.973, 20.996], [0.396, 8.23, 20.969], [4.533, 4.822, 21.014], [2.435, 6.498, 20.965], [1.441, 10.75, 20.996], [-1.709, 9.939, 21.012], [5.585, 7.354, 21.021], [-3.774, 4.771, 21.015], [0.451, 1.438, 21.01], [-0.666, 5.685, 20.952], [-4.854, 9.052, 21.001]]}, "structure_relaxed_in_r2scan": {"lattice_angstrom": [[8.341, 6.778, 0.0], [-8.341, 6.778, 0.0], [5.843, 1.166, 38.534]], "species": ["Rh", "Mg", "Mg", "Rh", "Mg", "Mg", "Mg", "Mg", "Mg", "Rh", "Rh", "Rh", "Rh", "Rh", "Rh", "Mg", "S", "Mg", "Mg", "Rh", "Rh", "Rh", "Mg", "Mg", "Mg", "Mg", "Rh", "Rh", "Mg", "Mg", "Rh", "S", "S", "S", "S", "Cd", "Cd", "Mg", "S", "S", "Cd", "Cd", "S", "Cd", "S", "Cd", "Cd", "S", "S", "Cd", "S", "Cd", "S", "Cd", "Cd", "S", "Cd", "S", "Cd", "S", "Cd", "S", "Cd", "S", "Cd", "S", "Cd", "S", "Cd", "S", "Cd", "S", "Cd", "S", "Cd", "S", "Cd", "S", "Cd", "S", "Cd", "S", "Cd", "S", "Cd", "S", "Cd", "S", "Cd", "S", "Cd", "S", "Cd", "S", "Cd", "S", "Cd", "S", "Cd", "S", "Cd", "S", "Cd", "S", "Cd", "S", "Cd", "S", "Cd", "S", "Cd", "S", "Cd", "S", "Cd", "S", "Cd", "S", "Cd", "S", "Cd", "Cd", "S", "Cd", "S", "S", "Cd", "S", "Cd", "S", "Mg", "Cd", "S", "S", "Mg", "Mg", "Mg", "S", "Rh", "Mg", "Mg", "Mg", "Rh", "Cd", "S", "Mg", "S", "Cd", "S", "Rh", "Rh", "Rh", "Rh", "Rh", "Rh", "Rh", "Mg", "Mg", "Mg", "Rh", "Mg", "Mg", "Mg", "Mg", "Mg", "Mg", "Mg", "Mg", "Mg", "Mg", "Mg", "Mg", "Mg", "Rh", "Rh", "Rh", "Rh", "Rh", "Rh", "Rh", "Rh", "Mg", "Mg", "Mg", "Mg", "Mg", "Mg", "Mg", "Mg", "Rh", "Rh", "Rh", "Rh", "Rh", "Rh", "Rh", "Rh", "Mg", "Mg", "Mg", "Mg", "Mg", "Mg", "Mg", "Mg", "Rh", "Rh", "Rh", "Rh", "Rh", "Rh", "Rh", "Rh"], "cartesian_positions_angstrom": [[-7.084, 6.666, -15.506], [1.508, 6.638, -15.476], [-1.972, 5.725, -15.457], [6.468, 5.732, -15.469], [-5.023, 4.94, -15.457], [2.347, 2.419, -15.38], [0.303, 10.81, -15.431], [-0.841, 1.577, -15.403], [-2.813, 9.942, -15.376], [0.285, 4.183, -15.355], [3.484, 4.893, -15.368], [-3.946, 7.456, -15.378], [-2.938, 3.22, -15.362], [2.43, 9.171, -15.349], [-0.684, 8.239, -15.345], [4.476, 7.453, -15.295], [-0.16, 6.364, -13.605], [-0.28, 12.927, -13.524], [-5.714, 7.124, -13.388], [0.615, 2.015, -13.283], [-3.732, 5.384, -13.267], [-4.288, 9.462, -13.206], [-1.467, 3.738, -13.289], [-2.318, 7.822, -13.314], [5.089, 5.335, -13.204], [1.964, 4.362, -13.196], [1.741, 11.197, -13.18], [-1.131, 10.335, -13.169], [3.968, 9.524, -13.169], [0.969, 8.687, -13.195], [6.152, 7.865, -12.987], [0.091, 11.357, -11.472], [3.822, 4.248, -11.364], [0.097, 3.826, -11.278], [-4.03, 4.342, -11.174], [-4.081, 7.101, -11.164], [0.066, 0.551, -11.052], [-0.036, 6.321, -11.052], [1.946, 7.625, -10.558], [5.918, 7.546, -10.581], [-2.171, 10.048, -10.643], [2.071, 10.182, -10.289], [-1.865, 7.524, -10.021], [-2.144, 3.187, -9.955], [-6.143, 7.551, -9.777], [2.173, 3.259, -9.773], [2.063, 6.98, -8.07], [-2.104, 10.909, -8.089], [2.071, 10.855, -7.796], [6.169, 6.671, -8.098], [-2.074, 4.188, -7.665], [-2.078, 6.74, -7.631], [2.049, 4.406, -7.598], [-6.265, 6.576, -7.473], [0.023, 3.281, -6.56], [-0.137, 0.746, -6.658], [-4.185, 3.274, -6.574], [4.177, 7.524, -6.708], [4.233, 3.478, -6.655], [-4.167, 7.673, -6.55], [-0.115, 10.174, -6.655], [0.05, 7.634, -6.591], [4.17, 6.781, -4.214], [4.17, 4.226, -4.214], [0.0, 6.781, -4.214], [0.0, 4.226, -4.214], [0.0, 0.003, -4.214], [0.0, 11.004, -4.214], [-4.17, 6.781, -4.214], [-4.17, 4.226, -4.214], [2.085, 3.392, -3.01], [-6.256, 7.615, -3.01], [-2.085, 3.392, -3.01], [6.256, 7.615, -3.01], [-2.085, 10.169, -3.01], [-2.085, 7.615, -3.01], [2.085, 10.169, -3.01], [2.085, 7.615, -3.01], [6.256, 6.781, -0.602], [-2.085, 11.004, -0.602], [2.085, 6.781, -0.602], [2.085, 4.226, -0.602], [-6.256, 6.781, -0.602], [2.085, 11.004, -0.602], [-2.085, 6.781, -0.602], [-2.085, 4.226, -0.602], [4.17, 3.392, 0.602], [-4.17, 7.615, 0.602], [0.0, 3.392, 0.602], [0.0, 0.837, 0.602], [0.0, 10.169, 0.602], [0.0, 7.615, 0.602], [-4.17, 3.392, 0.602], [4.17, 7.615, 0.602], [0.0, 0.003, 3.01], [0.0, 11.004, 3.01], [4.17, 6.781, 3.01], [4.17, 4.226, 3.01], [-4.17, 6.781, 3.01], [-4.17, 4.226, 3.01], [0.0, 6.781, 3.01], [0.0, 4.226, 3.01], [-2.085, 10.169, 4.214], [-2.085, 7.615, 4.214], [2.085, 3.392, 4.214], [-6.256, 7.615, 4.214], [2.085, 10.169, 4.214], [2.085, 7.615, 4.214], [-2.085, 3.392, 4.214], [6.256, 7.615, 4.214], [-6.291, 6.717, 6.612], [2.054, 10.958, 6.64], [6.28, 6.736, 6.576], [-2.085, 10.97, 6.614], [-2.012, 6.771, 6.597], [-2.036, 4.226, 6.605], [2.023, 6.787, 6.596], [2.207, 4.218, 6.652], [0.076, 3.307, 7.664], [4.163, 7.643, 7.672], [-4.14, 3.421, 7.768], [-4.088, 10.051, 7.869], [-4.151, 7.48, 7.784], [-0.031, 10.143, 7.877], [-0.028, 0.795, 7.841], [0.001, 7.582, 7.951], [1.073, 6.508, 10.078], [0.136, 4.036, 10.087], [7.138, 7.379, 10.113], [-0.327, 11.246, 10.138], [-3.601, 7.434, 10.148], [4.154, 7.2, 10.16], [-4.169, 4.291, 10.226], [-3.466, 9.884, 10.429], [1.894, 11.424, 11.005], [-1.934, 4.545, 11.187], [-1.161, 9.369, 11.764], [-1.879, 6.839, 12.104], [-4.262, 6.136, 12.234], [3.874, 9.414, 12.247], [4.792, 4.86, 12.318], [1.118, 3.936, 12.348], [5.678, 7.495, 12.34], [2.548, 6.647, 12.409], [-6.56, 6.619, 12.43], [-0.631, 12.529, 12.428], [1.342, 9.474, 12.445], [-4.853, 8.881, 12.511], [-1.656, 2.78, 12.865], [2.902, 4.35, 14.246], [-1.357, 7.808, 14.316], [6.23, 5.158, 14.479], [-0.295, 3.548, 14.535], [2.047, 8.54, 14.483], [-7.334, 6.107, 14.559], [-3.215, 2.73, 14.524], [-2.346, 5.322, 14.477], [-5.322, 4.409, 14.574], [-0.066, 10.266, 14.576], [-4.362, 7.062, 14.658], [4.198, 6.908, 14.62], [0.79, 6.095, 14.593], [-1.158, 0.903, 14.67], [1.801, 1.885, 14.722], [-3.233, 9.558, 14.695], [4.535, 4.806, 16.681], [3.507, 9.049, 16.73], [0.361, 8.175, 16.647], [-0.674, 12.397, 16.731], [-1.736, 3.106, 16.759], [-5.877, 6.499, 16.763], [1.454, 4.002, 16.688], [-2.701, 7.375, 16.701], [-4.838, 9.05, 16.745], [2.488, 6.53, 16.649], [-0.702, 5.617, 16.669], [-1.669, 9.881, 16.721], [5.605, 7.343, 16.776], [1.428, 10.742, 16.711], [0.351, 1.401, 16.811], [-3.785, 4.819, 16.682], [4.011, 6.923, 18.86], [-5.336, 4.382, 18.855], [-0.146, 10.319, 18.865], [-1.195, 0.98, 18.917], [-2.242, 5.221, 18.85], [1.973, 1.861, 18.864], [0.894, 6.086, 18.788], [-3.265, 9.48, 18.872], [2.996, 4.396, 18.855], [1.93, 8.63, 18.838], [-1.182, 7.789, 18.858], [6.096, 5.218, 18.863], [-3.27, 2.672, 18.889], [-7.445, 6.076, 18.851], [-0.128, 3.529, 18.833], [-4.299, 6.93, 18.842], [3.493, 9.031, 21.016], [-5.872, 6.478, 20.954], [-0.642, 12.454, 21.002], [-1.662, 3.117, 20.999], [-2.776, 7.356, 20.956], [1.411, 3.971, 20.972], [0.38, 8.23, 20.965], [4.522, 4.821, 21.022], [2.416, 6.488, 20.948], [1.426, 10.728, 20.996], [-1.724, 9.957, 21.028], [5.581, 7.358, 21.038], [-3.782, 4.766, 21.024], [0.46, 1.437, 20.992], [-0.668, 5.696, 20.945], [-4.863, 9.046, 21.016]]}}], "notes_on_the_results": {"notes": ["in cells 1, 2, 3 and 4 the two interfaces together are rich in the semiconductor's anions, as the search could choose among a face's endings and add atoms; a real contact with fewer to draw on could have another barrier", "at electron barriers under 0.18 eV the Fermi level is inside r²SCAN's own conduction band, whose electrons may hold the barrier up", "in 2 of its 4 cells the two crystals have mixed, so the interface isn't abrupt: the barrier there is that of the mixed layer found, and not of the contact's own crystal and face, and the interface energy includes the heat of that reaction, as far as this thin cell and short search let it go", "the search could add or remove atoms at the chemical potentials given, as if from a reservoir, and the interface energy includes what that gained; had the two crystals been their only source, with pure elements left over, the same cells would give 0.81 J/m², or less if those elements reacted in turn", "the calculated gap is 0.2 to 0.4 eV narrower than the measured one"]}, "run_times": ["structure search with the learned potential PET-MAD, 4 runs (141 to 225 atoms): 953 to 1,117 s each on 16 vCPUs (AMD EPYC).", "r²SCAN relaxation in our DFT code, 4 runs (141 to 225 atoms): 179 to 1,613 s each on 16 vCPUs (AMD EPYC, Intel Xeon).", "r²SCAN single point in our DFT code (141 atoms): 483 s on 16 vCPUs (AMD EPYC).", "r²SCAN single point in our DFT code, 3 runs (210 to 225 atoms): 212 to 472 s each on 60 vCPUs (AMD EPYC, Intel Xeon)."]}